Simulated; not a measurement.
{"formula": "AgCuCdGeSe4", "space_group": "I-4", "property": "surface energy and band edges", "of": {"face": "(1 0 1)", "terminations": ["half a plane of Cd, with Se at 0.83 Å beneath it as cut", "half a plane of Cd, with Se at 0.66 Å beneath it as cut"]}, "method": {"name": "r²SCAN+rVV10 on a slab, with HSE06 for the band edges that are marked so", "program": "dft", "known_error": "In our tests on ten faces, ionisation energies were on average 0.4 eV off in HSE06 and 0.8 in r²SCAN, and up to 1.1 and 1.7 too low (MgO), and seven faces' affinities 0.3 and 0.4 eV off on average, and up to 0.9 and 1.2; the surface energy is untested."}, "notes": ["The cut leaves half of one plane on each side, and a face that ends in a whole plane can have very different values.", "The cut breaks 5.4 Cd–Se (2.67 Å), 2.7 Ag–Se (2.61 Å) and 2.7 Cu–Se (2.39 Å) bonds per nm², for the two new faces together.", "The slab's two sides differ, so its energy and stress are their means, and any pair of numbers is in the order of the terminations.", "The slab is bare and stoichiometric. A learned potential (PET-OMat) chose its cut and starting positions, from which r²SCAN+rVV10 relaxed it, with its middle held. A reconstruction may have been missed.", "The remaining notes are on the crystal's structure and ground state.", "r²SCAN+rVV10 puts Cu's and Ag's filled d levels too high, so such a compound's gap is typically 0.6 to 1.1 eV too narrow, and can close."], "caution": "Some of these results are doubtful; see the notes after them.", "values": {"mean_surface_energy_J_per_m2": 0.55, "ionisation_energy_eV": [5.11, 5.03], "electron_affinity_eV": [4.97, 4.9], "ionisation_energy_hse06_eV": [5.55, 5.47], "electron_affinity_hse06_eV": [4.73, 4.65], "mean_tensile_surface_stress_averaged_over_directions_N_per_m": -0.1, "outer_atoms_move_out_from_slab_middle_A": [{"Cd": -1.37}, {"Cd": -1.43}]}, "structure": {"cell": {"a": 5.863, "c": 11.303}, "sites": [["Ag", "2a", 0, 0, 0], ["Cu", "2b", 0, 0, 0.5], ["Cd", "2c", 0, 0.5, 0.25], ["Ge", "2d", 0, 0.5, 0.75], ["Se", "8g", 0.2134, 0.2544, 0.6222]], "relaxed_in": "r²SCAN+rVV10", "starting_structure": "a calculated one from the Open Quantum Materials Database", "slab": {"atoms": 64, "thickness_A": 20.8, "surface_cell": {"a": 7.01, "b": 10.86, "gamma": 101.2}}}, "ground_state": {"method": "r²SCAN+rVV10", "program": "dft", "energy_above_hull_meV_per_atom": 13, "magnetic_order": "none"}, "notes_on_the_results": {"notes": ["Relaxing forms new Ag–Cd bonds of 2.88 Å.", "It moves Cd atoms by up to 1.6 Å, so the values are of a face that has rearranged, and may no longer end as it was cut."]}, "run_times": {"this_property": ["The learned potential PET-OMat, first guess at the structure, which DFT may not use (8 atoms): 8 s on 4 vCPUs (Intel Xeon).", "The learned potential PET-OMat, screening and relaxations of candidate slabs, 3 runs (at most 128 atoms): from 56 s (1 face) to 5.0 min (14 faces) on 16 vCPUs (AMD EPYC), summing to 7.3 min.", "r²SCAN+rVV10 single point, 20 runs: from 20 s (32 atoms, 6 k-points, cell with vacuum) to 7.5 min (64 atoms, 15 k-points, cell with vacuum) on 16 vCPUs, summing to 41 min.", "r²SCAN+rVV10 single point (8 atoms, 165 k-points): 44 s on 4 vCPUs (AMD EPYC).", "r²SCAN+rVV10 relaxation in a fixed cell, 6 runs (cell with vacuum): from 68 s (48 atoms, 8 k-points, 6 steps) to 4.4 min (64 atoms, 12 k-points, 8 steps) on 16 vCPUs (AMD EPYC), summing to 14 min.", "r²SCAN+rVV10 single point with band energies, 3 runs (cell with vacuum): from 2.4 min (48 atoms, 15 k-points, bands at 22 k-points) to 4.5 min (64 atoms, 15 k-points, bands at 22 k-points) on 16 vCPUs (AMD EPYC), summing to 10 min.", "r²SCAN+rVV10 single point with band energies, 2 runs (8 atoms, bands at 1 k-point): 13 s (75 k-points) and 16 s (5×5×5 k-mesh) on 4 vCPUs (AMD EPYC).", "HSE06 single point with band energies, 2 runs (8 atoms, 75 k-points): 29 s (bands at 1 k-point) and 42 s (bands at 3 k-points) on 16 vCPUs (AMD EPYC).", "HSE06 single point, 2 runs: 45 s (8 atoms, 75 k-points) and 23 min (32 atoms, 6 k-points, cell with vacuum) on 16 vCPUs (AMD EPYC).", "HSE06 single point, 2 runs (48 atoms, 6 k-points, cell with vacuum): 38 min each on 32 vCPUs (AMD EPYC).", "Together these used 67 vCPU-hours.", "These runs were for 4 cuts of its faces together."]}}